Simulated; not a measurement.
{"material": "amorphous SiO₂/largely crystalline HfO₂ with an oxide layer of 75% Th and 25% Al", "family": "dipole layers between amorphous silica and largely crystalline hafnia", "design": {"dopant": "Th", "codopant": "Al", "share": 25}, "added_cations_1e14_per_cm2": {"Al": 1.81, "Th": 5.44}, "method": "Learned potentials made this structure. NEP89 quenched the two films, and PET-MAD relaxed them, and then, with every mass set to 25 u, melted the middle of the stack at 5000 K, held it at 3200 K for 4.5 ps, cooled it to 1400 K in 9 ps and then to 100 K, and relaxed it. r²SCAN at 500 eV (PAW, Γ point, dipole correction) then relaxed it for up to 12 steps, towards 0.12 eV/Å. Atoms tagged 0 stayed where the potentials put them, and those tagged 2 moved as one body. The undoped stacks' and crystalline oxides' values were calculated beforehand in the DFT code, with the same PAW files. A threshold shift is the vacuum step of a blank, which is the same stack with a layer of HfO₂, less this stack's.", "check_against_measurements": "This method missed its check: for six elements, differences between mean shifts were 0.32 V off, where 0.25 was allowed and predicting no change gives 0.44. That supports a large change's direction, and not its size. The other quantities are unchecked. Measured with Al alone, in other stacks: +40 mV for each 10¹⁴/cm² (Suarez-Segovia et al., IEEE Electron Device Letters), and +0.12 V for 0.56 nm of its oxide (Zheng et al., IEEE Transactions on Electron Devices, 2022). No measured shift was compared for Th.", "limits": "There is no silicon channel, gate metal or fixed charge, and the layer was put at the interface by hand. The potentials have no explicit long-range electrostatics. PET-MAD's energies favour large dipoles more than r²SCAN's do, so it probably exaggerates differences between layers. The slab's free faces can set its gap. The melt's height is fixed by an assumed volume for each oxide, which the added thickness mostly repeats.", "note": "This is one small glass. Its step scatters from glass to glass by 0.6 to 1.2 V, depending on the layer, so only the mean of many is a prediction. A state's shares are as the DFT code divides it among the atoms, and another division would give other shares.", "zero_of_the_shifts": "The blank only adds HfO₂ to HfO₂, which should shift nothing, yet its vacuum step lies 0.26 ± 0.05 V from that of the stack with no layer, for an unknown cause. So the zero of these shifts is unsure by about that much, and those from the blank were mostly more negative than the measured ones. This layer's mean shift is negative from the blank and positive from the stack with no layer, so the calculation doesn't show which way it moves a threshold.", "threshold_shift_of_all_cells_V": {"mean": -0.252, "standard_error": 0.064, "cells": 127, "mean_from_the_stack_with_no_layer": 0.019}, "r2SCAN": {"vacuum_step_hafnia_less_silica_eV": -0.965, "slab_gap_eV": 4.501, "highest_filled_state_shares": {"O": 0.95, "Si": 0.0, "Hf": 0.04, "Al": 0.0, "Th": 0.01}, "lowest_empty_state_shares": {"O": 0.4, "Si": 0.0, "Hf": 0.57, "Al": 0.0, "Th": 0.03}, "threshold_shift_V": -0.628, "largest_force_left_eV_per_angstrom": 0.113, "dopants": {"Al": {"effective_coordination_number": 4.41, "oxygen_bond_angstrom": 1.818, "share_of_its_oxygens_on_Si": 0.11, "share_of_its_oxygens_on_Hf": 0.67}, "Th": {"effective_coordination_number": 5.87, "oxygen_bond_angstrom": 2.354, "share_of_its_oxygens_on_Si": 0.3, "share_of_its_oxygens_on_Hf": 0.67}}, "Si_O_Si_bridges": 44, "oxygens_on_one_Si": 9, "O_O_bonds": 0}, "structure_from_the_learned_potentials": {"cell_angstrom": [10.5, 10.5, 30.0], "elements": "O O O Si O O Si O O Si Si Si O O Si Si O Si O Si O Si Si Si O O Si O Si O O O Si Si O O Si O O Si O O Si O O O O O O O O O O Si O Si Si O O Si O O O O O O O O Si O O O O O O O Hf Hf Hf Hf Hf Hf O Hf O Hf O O O O Hf O Hf O O O Hf O O Hf O O O O O O Hf Hf O O O O Hf Hf O O O O O O O O O O Hf O O O O O Hf Hf Hf Hf O Hf O Hf O O O O O Hf O O Al O Al Th O Th Th O O O O O O O Th Th O O O O Th", "tags": "10010000100000111011110111110010001010000100001011110011000110000111010121122221211111121222112222112211111121212121211121222121221122221212122111111111111111111111111", "positions_angstrom": [[10.409, 5.261, 11.713], [1.394, 6.51, 7.737], [8.62, 4.161, 5.48], [0.561, 6.785, 11.385], [8.257, 10.079, 9.02], [5.277, 7.773, 5.952], [3.845, 8.242, 6.52], [9.301, 0.424, 6.918], [4.971, 8.444, 10.372], [4.896, 7.31, 9.23], [1.675, 0.043, 9.106], [8.517, 4.153, 8.608], [9.757, 8.275, 7.651], [2.667, 0.768, 8.068], [7.601, 0.681, 10.131], [9.014, 1.992, 12.587], [8.334, 1.47, 13.956], [6.628, 7.547, 6.806], [4.324, 5.991, 9.988], [3.382, 1.1, 11.345], [4.113, 2.106, 10.292], [7.754, 6.083, 13.996], [4.367, 3.67, 6.523], [5.481, 9.359, 11.595], [0.026, 7.66, 12.655], [7.939, 6.028, 12.386], [8.776, 4.888, 11.573], [0.103, 2.206, 12.78], [2.022, 5.938, 6.355], [6.277, 7.185, 8.373], [6.674, 10.23, 11.022], [3.202, 4.806, 6.388], [3.911, 0.792, 7.058], [8.727, 9.536, 7.569], [6.658, 2.021, 9.706], [3.847, 7.892, 8.124], [0.163, 7.242, 14.248], [3.892, 2.138, 6.1], [4.679, 3.568, 8.112], [0.535, 7.675, 8.458], [0.061, 2.708, 6.649], [8.457, 3.509, 12.282], [7.195, 4.681, 6.15], [7.486, 8.92, 6.738], [1.434, 8.998, 8.702], [0.747, 5.16, 5.638], [9.212, 6.507, 14.673], [3.81, 9.864, 6.277], [10.496, 7.195, 9.929], [8.719, 1.159, 11.213], [5.819, 8.622, 12.955], [2.874, 1.774, 12.717], [7.202, 4.192, 7.688], [10.064, 4.243, 6.3], [4.535, 6.585, 12.536], [3.552, 5.937, 11.454], [5.148, 2.332, 9.041], [7.341, 6.294, 6.089], [0.371, 0.977, 8.904], [5.106, 7.337, 13.895], [2.227, 0.239, 10.598], [2.702, 7.331, 5.765], [9.688, 4.899, 7.751], [8.979, 2.593, 8.725], [5.714, 4.137, 5.672], [2.163, 6.818, 11.318], [3.054, 4.487, 11.906], [8.338, 4.877, 10.024], [9.943, 1.676, 7.773], [6.751, 7.222, 14.583], [5.21, 1.019, 8.054], [4.337, 10.461, 12.051], [10.024, 0.829, 24.52], [10.104, 2.458, 17.198], [3.047, 9.179, 20.947], [1.274, 3.223, 22.504], [3.027, 4.64, 22.985], [1.274, 1.977, 24.092], [8.28, 7.222, 24.095], [10.049, 5.873, 19.444], [6.526, 4.641, 22.985], [8.073, 2.618, 20.242], [4.828, 6.737, 19.617], [8.374, 8.715, 20.235], [9.282, 8.894, 18.338], [2.447, 7.87, 15.768], [3.115, 4.54, 16.96], [8.286, 8.471, 22.513], [1.956, 1.553, 17.842], [1.276, 5.75, 22.705], [10.027, 9.886, 22.998], [1.278, 8.472, 22.512], [1.311, 3.146, 20.416], [1.483, 6.721, 19.529], [10.03, 8.518, 24.474], [3.026, 8.52, 24.468], [8.276, 1.975, 24.09], [3.024, 3.272, 24.46], [4.034, 8.396, 14.632], [6.456, 5.431, 19.201], [10.025, 3.271, 24.465], [4.775, 0.502, 22.701], [8.115, 0.889, 19.032], [6.085, 1.877, 19.763], [10.057, 9.856, 20.765], [10.169, 4.52, 20.897], [3.07, 5.614, 18.724], [1.587, 3.214, 16.803], [4.778, 5.754, 22.697], [7.347, 4.673, 14.665], [6.523, 3.271, 24.456], [6.638, 8.884, 18.478], [3.024, 9.888, 22.994], [4.86, 8.663, 20.259], [3.031, 6.077, 24.513], [7.875, 6.825, 19.506], [8.278, 0.498, 22.706], [9.934, 7.406, 20.684], [5.584, 1.906, 14.536], [3.009, 4.544, 20.767], [3.025, 0.832, 24.516], [3.051, 7.136, 17.432], [1.273, 0.5, 22.707], [4.773, 3.228, 22.502], [6.525, 9.889, 22.993], [2.926, 1.951, 20.374], [6.527, 6.078, 24.512], [2.636, 9.86, 16.253], [8.281, 3.222, 22.504], [8.278, 5.751, 22.701], [6.209, 0.418, 18.101], [4.573, 3.016, 20.427], [4.774, 1.978, 24.086], [4.779, 7.224, 24.092], [10.026, 6.076, 24.517], [10.027, 4.638, 22.99], [6.709, 5.655, 17.186], [1.277, 7.223, 24.096], [4.427, 10.066, 18.905], [6.528, 8.52, 24.465], [1.219, 4.309, 18.681], [4.777, 8.476, 22.509], [6.523, 0.831, 24.514], [1.204, 8.547, 20.371], [4.695, 5.924, 14.889], [7.098, 2.647, 16.525], [7.154, 1.374, 15.231], [4.57, 1.016, 16.945], [3.05, 0.121, 17.867], [8.821, 4.157, 16.477], [1.533, 6.376, 14.427], [5.174, 4.109, 15.877], [3.875, 0.6, 14.681], [0.4, 3.983, 15.322], [2.79, 2.618, 15.189], [8.248, 4.095, 18.928], [10.128, 2.053, 20.136], [1.626, 9.701, 18.78], [6.505, 4.238, 20.868], [4.796, 4.226, 18.759], [7.909, 7.842, 16.964], [1.599, 3.665, 13.368], [0.423, 8.405, 15.34], [9.507, 6.144, 17.476], [6.572, 9.519, 20.921], [7.168, 10.412, 16.297], [10.296, 0.535, 18.372]]}, "structure_after_r2SCAN": {"cell_angstrom": [10.5, 10.5, 30.0], "elements": "O O O Si O O Si O O Si Si Si O O Si Si O Si O Si O Si Si Si O O Si O Si O O O Si Si O O Si O O Si O O Si O O O O O O O O O O Si O Si Si O O Si O O O O O O O O Si O O O O O O O Hf Hf Hf Hf Hf Hf O Hf O Hf O O O O Hf O Hf O O O Hf O O Hf O O O O O O Hf Hf O O O O Hf Hf O O O O O O O O O O Hf O O O O O Hf Hf Hf Hf O Hf O Hf O O O O O Hf O O Al O Al Th O Th Th O O O O O O O Th Th O O O O Th", "tags": "10010000100000111011110111110010001010000100001011110011000110000111010121122221211111121222112222112211111121212121211121222121221122221212122111111111111111111111111", "positions_angstrom": [[10.429, 5.253, 11.674], [1.394, 6.51, 7.737], [8.62, 4.161, 5.48], [0.57, 6.776, 11.36], [8.257, 10.079, 9.02], [5.277, 7.773, 5.952], [3.845, 8.242, 6.52], [9.301, 0.424, 6.918], [5.021, 8.436, 10.363], [4.896, 7.31, 9.23], [1.675, 0.043, 9.106], [8.517, 4.153, 8.608], [9.757, 8.275, 7.651], [2.667, 0.768, 8.068], [7.612, 0.669, 10.127], [9.122, 1.983, 12.484], [8.505, 1.459, 13.878], [6.628, 7.547, 6.806], [4.323, 5.977, 9.929], [3.395, 1.073, 11.296], [4.087, 2.099, 10.253], [7.759, 5.992, 13.889], [4.367, 3.67, 6.523], [5.526, 9.337, 11.59], [0.032, 7.676, 12.608], [7.926, 6.005, 12.285], [8.806, 4.876, 11.52], [0.204, 2.215, 12.616], [2.022, 5.938, 6.355], [6.277, 7.185, 8.373], [6.741, 10.206, 11.064], [3.202, 4.806, 6.388], [3.911, 0.792, 7.058], [8.727, 9.536, 7.569], [6.648, 2.004, 9.72], [3.847, 7.892, 8.124], [0.148, 7.25, 14.196], [3.892, 2.138, 6.1], [4.679, 3.568, 8.112], [0.535, 7.675, 8.458], [0.061, 2.708, 6.649], [8.513, 3.478, 12.194], [7.195, 4.681, 6.15], [7.486, 8.92, 6.738], [1.434, 8.998, 8.702], [0.747, 5.16, 5.638], [9.237, 6.406, 14.542], [3.81, 9.864, 6.277], [10.496, 7.192, 9.916], [8.783, 1.139, 11.14], [5.792, 8.663, 12.999], [2.918, 1.734, 12.672], [7.202, 4.192, 7.688], [10.064, 4.243, 6.3], [4.571, 6.643, 12.424], [3.583, 5.929, 11.398], [5.148, 2.332, 9.041], [7.341, 6.294, 6.089], [0.371, 0.977, 8.904], [5.117, 7.26, 13.853], [2.215, 0.216, 10.597], [2.702, 7.331, 5.765], [9.688, 4.899, 7.751], [8.979, 2.593, 8.725], [5.714, 4.137, 5.672], [2.17, 6.772, 11.292], [3.171, 4.456, 11.832], [8.332, 4.905, 9.992], [9.943, 1.676, 7.773], [6.789, 7.149, 14.475], [5.21, 1.019, 8.054], [4.362, 10.437, 11.951], [10.221, 0.636, 24.236], [10.266, 2.248, 16.851], [3.241, 8.993, 20.661], [1.472, 3.029, 22.22], [3.224, 4.446, 22.701], [1.471, 1.784, 23.808], [8.477, 7.028, 23.811], [10.241, 5.679, 19.196], [6.723, 4.447, 22.701], [8.278, 2.466, 19.988], [5.003, 6.573, 19.356], [8.555, 8.545, 20.001], [9.45, 8.739, 18.112], [2.41, 7.916, 15.744], [3.212, 4.502, 16.78], [8.483, 8.278, 22.229], [2.09, 1.576, 17.889], [1.473, 5.557, 22.421], [10.224, 9.692, 22.714], [1.475, 8.278, 22.228], [1.515, 2.911, 20.104], [1.658, 6.566, 19.302], [10.227, 8.325, 24.19], [3.223, 8.327, 24.184], [8.473, 1.781, 23.806], [3.221, 3.079, 24.176], [4.03, 8.277, 14.629], [6.643, 5.284, 18.946], [10.222, 3.077, 24.181], [4.972, 0.308, 22.417], [8.289, 0.712, 18.789], [6.281, 1.74, 19.494], [10.241, 9.684, 20.514], [10.34, 4.301, 20.634], [3.255, 5.53, 18.526], [1.712, 3.134, 16.645], [4.974, 5.561, 22.413], [7.413, 4.555, 14.512], [6.72, 3.078, 24.172], [6.764, 8.762, 18.228], [3.221, 9.695, 22.71], [5.056, 8.514, 19.963], [3.228, 5.884, 24.229], [8.002, 6.697, 19.277], [8.475, 0.305, 22.422], [10.112, 7.226, 20.417], [5.703, 1.786, 14.357], [3.194, 4.37, 20.459], [3.222, 0.638, 24.232], [3.177, 7.12, 17.284], [1.47, 0.306, 22.423], [4.97, 3.034, 22.218], [6.722, 9.696, 22.71], [3.175, 1.776, 20.233], [6.724, 5.884, 24.228], [2.613, 9.932, 16.101], [8.478, 3.029, 22.22], [8.475, 5.558, 22.417], [6.362, 0.301, 17.871], [4.777, 2.874, 20.158], [4.971, 1.784, 23.802], [4.976, 7.031, 23.808], [10.223, 5.882, 24.234], [10.224, 4.444, 22.706], [6.876, 5.529, 16.955], [1.474, 7.029, 23.812], [4.582, 9.962, 18.666], [6.725, 8.326, 24.181], [1.308, 4.194, 18.455], [4.974, 8.283, 22.225], [6.72, 0.638, 24.23], [1.376, 8.392, 20.117], [4.786, 5.782, 14.708], [7.199, 2.495, 16.391], [7.255, 1.273, 15.061], [4.646, 0.982, 16.782], [3.175, 0.116, 17.745], [8.949, 3.994, 16.261], [1.56, 6.475, 14.394], [5.255, 3.973, 15.764], [3.993, 0.504, 14.559], [0.559, 3.999, 15.194], [2.926, 2.56, 15.084], [8.438, 3.942, 18.667], [10.302, 1.862, 19.846], [1.782, 9.59, 18.543], [6.696, 4.068, 20.6], [5.002, 4.07, 18.453], [8.082, 7.713, 16.739], [1.711, 3.636, 13.274], [0.256, 8.395, 15.329], [9.653, 5.982, 17.251], [6.75, 9.368, 20.655], [7.247, 10.288, 16.054], [10.421, 0.361, 18.073]]}, "run_times": ["melt and quench of 2 cells with the learned potential PET-MAD, 64 runs (167 atoms): 3,600 to 5,682 s each on 4 vCPUs (AMD EPYC).", "r²SCAN relaxation, 127 runs (167 atoms): 162 to 1,112 s each on 16 vCPUs (AMD EPYC, Intel Xeon).", "HSE06 single point, 4 runs (167 atoms): 688 to 862 s each on 16 vCPUs (AMD EPYC, Intel Xeon)."]}